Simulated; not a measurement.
{"material": "amorphous Si₀.₈B₀.₂O₁.₃₈N₀.₃₅ on InAs", "family": "amorphous insulators on silicon, germanium and other cubic channels", "design": {"channel": "InAs", "host": "Si", "guest": "B", "share": 0.2, "nitrogen": 0.2}, "what": "one periodic stack of amorphous Si₀.₈B₀.₂O₁.₃₈N₀.₃₅ and InAs(001), with two interfaces", "formula": "In48As40B13N25O100Si53", "method": "A stack is periodic, with two abrupt interfaces on InAs(001), and has no native oxide, interlayer, hydrogen or fixed charge. Both of the channel's faces end in In. The insulator has just enough extra anions to take the electrons of the faces' cut bonds. The insulator was melted and quenched between the faces by the learned potential PET-MAD, with every mass set to 25 u, under restraints that keep the channel whole, its back bonds free of anions, the anions apart and the film unpolarised. Then r²SCAN relaxed it for up to about eight steps at one k-point, with the channel's inner planes held, and lined up the two sides by the potentials at their atoms. The insulator's edges are medians over 6 cells of the glass alone, which PET-MAD quenched and r²SCAN relaxed. They are from PBE0 with 1/ε∞ of exact exchange, in one snapshot of PET-MAD's zero-point and 300 K vibrations. The channel's edges are HSE06's at r²SCAN's lattice, with the valence edge raised as spin–orbit coupling raises r²SCAN's. The code is our DFT code, but for the channel's lattice and spin–orbit shift and the glass's ε∞, which are VASP's.", "check_against_measurements": {"summary": "This method failed its check, against internal photoemission from one group on 12 channels and photoemission from seven groups on silicon. Between channels, a change in the insulator's conduction edge over the channel's valence edge was 0.68 eV off (root mean square), where 0.5 was allowed and predicting no change gives 0.70. A change of insulator was 0.69 eV off for electrons, against 0.64, and 0.87 for holes, against 0.92. Without silica, both were about twice as far off as predicting no change. Against internal photoemission, the conduction edges of insulators other than silica lay 0.5 eV too low on silicon, on average, and 0.5 eV too high on germanium. Barriers for holes were 0.7 eV too high on average, and Al₂O₃'s and HfO₂'s on silicon 0.9 to 2.3 eV too high. Nine of the alloy channels weren't compared, SiGe among them. The channel's gap, which the barrier for electrons subtracts, is unchecked, as are the density, the permittivity and the bonds.", "properties": {}}, "caveats": ["The potential feels no long-range field, and it sets where the ions near the interface end up, and so the interface's dipole. Melting eight pairs again in r²SCAN moved their mean barriers by up to 0.7 eV, and the standard errors leave that out.", "A stack has a gap if r²SCAN gives it over 0.3 eV at its one k-point. The others are averaged in, and the mean is unsound if they are the majority.", "By our own rule, a cell is partly crystallised if its cations' strongest Bragg peak is over half a perfect crystal's. Glassy ones have 0.15 to 0.4 of it, and some lie between.", "The hybrid's gaps of these glasses can miss those of real films by about 2 eV either way. Silica's is 9.9 eV against a measured 8.9 (Afanas'ev and Stesmans, 2000)."], "this_stack": {"electron_barrier_ev": null, "hole_barrier_ev": null, "r2scan_gap_at_one_k_point_ev": 0.107}, "mean_of_all_stacks": {"electron_barrier_ev": null, "hole_barrier_ev": null, "percent_with_a_gap": 40.0}, "partly_crystallised": false, "strongest_bragg_peak_of_the_cations": 0.214, "mean_atom_of_the_channel_faces": {"bonds_to_insulator_anions": 2.438, "bonds_to_insulator_cations": 0.25, "bonds_along_the_face": 0.0, "share_with_under_four_bonds": 0.062}, "largest_force_left_ev_angstrom": 0.13, "quench_ps": 13.8, "structure_from_learned_potential": {"lattice_angstrom": [[12.219, 0.0, 0.0], [0.0, 12.219, 0.0], [0.0, 0.0, 34.42]], "sites_fractional": [["In", 0.9863, 0.9801, 0.445], ["In", 0.3043, 0.2785, 0.4403], ["In", 0.0316, 0.5173, 0.4355], ["In", 0.2725, 0.7935, 0.4411], ["In", 0.5345, 0.9815, 0.4436], ["In", 0.7953, 0.2985, 0.4375], ["In", 0.5155, 0.5167, 0.4439], ["In", 0.7751, 0.762, 0.422], ["As", 0.1505, 0.3767, 0.399], ["As", 0.4062, 0.1256, 0.4028], ["As", 0.1331, 0.8974, 0.3981], ["As", 0.3744, 0.6324, 0.4026], ["As", 0.633, 0.3866, 0.4004], ["As", 0.8925, 0.1384, 0.4017], ["As", 0.6289, 0.8804, 0.3871], ["As", 0.8927, 0.6169, 0.3905], ["In", 0.0107, 0.2587, 0.3543], ["In", 0.2654, 0.0162, 0.3548], ["In", 0.0143, 0.7617, 0.3533], ["In", 0.2579, 0.5094, 0.3535], ["In", 0.5089, 0.254, 0.3542], ["In", 0.7628, 0.0164, 0.3541], ["In", 0.4966, 0.7476, 0.3532], ["In", 0.752, 0.5028, 0.3515], ["As", 0.125, 0.125, 0.3106], ["As", 0.375, 0.375, 0.3106], ["As", 0.125, 0.625, 0.3106], ["As", 0.375, 0.875, 0.3106], ["As", 0.625, 0.125, 0.3106], ["As", 0.875, 0.375, 0.3106], ["As", 0.625, 0.625, 0.3106], ["As", 0.875, 0.875, 0.3106], ["In", 0.0, 0.0, 0.2662], ["In", 0.25, 0.25, 0.2662], ["In", 0.0, 0.5, 0.2662], ["In", 0.25, 0.75, 0.2662], ["In", 0.5, 0.0, 0.2662], ["In", 0.75, 0.25, 0.2662], ["In", 0.5, 0.5, 0.2662], ["In", 0.75, 0.75, 0.2662], ["As", 0.125, 0.375, 0.2219], ["As", 0.375, 0.125, 0.2219], ["As", 0.125, 0.875, 0.2219], ["As", 0.375, 0.625, 0.2219], ["As", 0.625, 0.375, 0.2219], ["As", 0.875, 0.125, 0.2219], ["As", 0.625, 0.875, 0.2219], ["As", 0.875, 0.625, 0.2219], ["In", 0.0, 0.25, 0.1775], ["In", 0.25, 0.0, 0.1775], ["In", 0.0, 0.75, 0.1775], ["In", 0.25, 0.5, 0.1775], ["In", 0.5, 0.25, 0.1775], ["In", 0.75, 0.0, 0.1775], ["In", 0.5, 0.75, 0.1775], ["In", 0.75, 0.5, 0.1775], ["As", 0.125, 0.125, 0.1331], ["As", 0.375, 0.375, 0.1331], ["As", 0.125, 0.625, 0.1331], ["As", 0.375, 0.875, 0.1331], ["As", 0.625, 0.125, 0.1331], ["As", 0.875, 0.375, 0.1331], ["As", 0.625, 0.625, 0.1331], ["As", 0.875, 0.875, 0.1331], ["In", 0.9968, 0.0033, 0.0907], ["In", 0.2417, 0.2643, 0.0892], ["In", 0.0037, 0.4927, 0.0874], ["In", 0.2481, 0.7548, 0.0881], ["In", 0.506, 0.9945, 0.0907], ["In", 0.7493, 0.2572, 0.0861], ["In", 0.502, 0.4897, 0.0855], ["In", 0.7502, 0.7487, 0.0902], ["As", 0.1446, 0.3976, 0.0399], ["As", 0.3907, 0.1414, 0.0523], ["As", 0.1326, 0.898, 0.0455], ["As", 0.37, 0.6217, 0.0435], ["As", 0.6294, 0.3793, 0.0331], ["As", 0.8868, 0.1343, 0.045], ["As", 0.6216, 0.8645, 0.0454], ["As", 0.8617, 0.616, 0.044], ["In", 0.0422, 0.2434, 0.0031], ["In", 0.2911, 0.0262, 0.0015], ["In", 0.0133, 0.7426, 0.0194], ["In", 0.2496, 0.5697, 0.981], ["In", 0.5409, 0.194, 0.9989], ["In", 0.7629, 0.9879, 0.0093], ["In", 0.5008, 0.726, 0.996], ["In", 0.7265, 0.5388, 0.9854], ["O", 0.0494, 0.2697, 0.8492], ["O", 0.3077, 0.8449, 0.5735], ["O", 0.2767, 0.3675, 0.8788], ["O", 0.4271, 0.7381, 0.6227], ["O", 0.1722, 0.0825, 0.7166], ["Si", 0.0029, 0.0106, 0.6214], ["O", 0.9487, 0.0694, 0.6989], ["O", 0.173, 0.3754, 0.7994], ["N", 0.847, 0.0046, 0.955], ["O", 0.906, 0.4011, 0.8181], ["Si", 0.8357, 0.8948, 0.7645], ["N", 0.8289, 0.7539, 0.7734], ["N", 0.0679, 0.7431, 0.7711], ["B", 0.2573, 0.2159, 0.5179], ["B", 0.5135, 0.3201, 0.709], ["Si", 0.8581, 0.185, 0.5856], ["Si", 0.6144, 0.9142, 0.7744], ["O", 0.9429, 0.5184, 0.6036], ["Si", 0.6389, 0.6887, 0.4919], ["Si", 0.6484, 0.7678, 0.9295], ["O", 0.4436, 0.0596, 0.966], ["O", 0.1922, 0.216, 0.5507], ["B", 0.6596, 0.4923, 0.7834], ["B", 0.2503, 0.3904, 0.9174], ["O", 0.0804, 0.6775, 0.8935], ["Si", 0.6994, 0.2566, 0.5313], ["Si", 0.8633, 0.7686, 0.5367], ["O", 0.2324, 0.3062, 0.9441], ["Si", 0.9317, 0.1755, 0.6717], ["Si", 0.2013, 0.319, 0.58], ["Si", 0.5489, 0.0002, 0.9457], ["N", 0.3908, 0.5187, 0.6187], ["Si", 0.3856, 0.6998, 0.7182], ["O", 0.3712, 0.228, 0.5221], ["O", 0.1117, 0.1721, 0.7814], ["O", 0.0213, 0.4773, 0.8748], ["B", 0.8244, 0.0582, 0.8679], ["O", 0.7262, 0.1898, 0.5698], ["Si", 0.1617, 0.6702, 0.7438], ["O", 0.4065, 0.824, 0.7039], ["O", 0.3798, 0.9355, 0.6413], ["O", 0.1736, 0.5445, 0.7578], ["O", 0.3505, 0.5035, 0.8029], ["N", 0.6413, 0.818, 0.7382], ["Si", 0.4866, 0.6363, 0.5369], ["O", 0.8201, 0.1893, 0.7597], ["B", 0.7472, 0.6767, 0.6765], ["B", 0.3422, 0.193, 0.807], ["O", 0.706, 0.7811, 0.6704], ["O", 0.8797, 0.9638, 0.8794], ["N", 0.8487, 0.7068, 0.5773], ["N", 0.8358, 0.9043, 0.4479], ["Si", 0.9646, 0.4052, 0.5834], ["Si", 0.0681, 0.8823, 0.7629], ["O", 0.2606, 0.1272, 0.9162], ["O", 0.1181, 0.0496, 0.6409], ["N", 0.3313, 0.1261, 0.7724], ["Si", 0.9452, 0.68, 0.7863], ["Si", 0.1418, 0.2564, 0.8164], ["Si", 0.4514, 0.1079, 0.7454], ["Si", 0.3972, 0.3242, 0.8637], ["O", 0.3327, 0.8663, 0.9909], ["Si", 0.9509, 0.9382, 0.6942], ["N", 0.7347, 0.9865, 0.7791], ["Si", 0.8743, 0.3384, 0.9376], ["O", 0.633, 0.6628, 0.4458], ["N", 0.2537, 0.4341, 0.5567], ["B", 0.4635, 0.8244, 0.4939], ["N", 0.6473, 0.0864, 0.9659], ["O", 0.9192, 0.352, 0.743], ["O", 0.1956, 0.7788, 0.5051], ["O", 0.2874, 0.4057, 0.6776], ["Si", 0.1514, 0.1375, 0.6751], ["O", 0.4678, 0.4376, 0.8644], ["O", 0.0588, 0.8923, 0.7155], ["B", 0.8571, 0.2631, 0.7332], ["O", 0.4956, 0.6349, 0.7293], ["O", 0.9755, 0.8281, 0.9351], ["O", 0.9151, 0.4068, 0.467], ["Si", 0.9033, 0.646, 0.6146], ["N", 0.5135, 0.2389, 0.7429], ["O", 0.6651, 0.6057, 0.7849], ["O", 0.094, 0.6698, 0.971], ["Si", 0.5473, 0.2888, 0.7896], ["O", 0.5434, 0.6194, 0.5783], ["Si", 0.4863, 0.62, 0.6213], ["O", 0.4208, 0.2235, 0.8941], ["O", 0.8716, 0.3153, 0.5928], ["Si", 0.2967, 0.5233, 0.6569], ["O", 0.461, 0.2791, 0.6744], ["B", 0.3484, 0.1363, 0.8921], ["O", 0.7475, 0.4343, 0.7705], ["Si", 0.4312, 0.9442, 0.8807], ["N", 0.4292, 0.2659, 0.818], ["O", 0.5791, 0.8687, 0.9538], ["Si", 0.0909, 0.6907, 0.4948], ["Si", 0.3296, 0.8267, 0.6214], ["O", 0.1786, 0.6638, 0.5675], ["Si", 0.7667, 0.9007, 0.4909], ["O", 0.3582, 0.6921, 0.9523], ["O", 0.7573, 0.111, 0.8937], ["O", 0.5207, 0.0077, 0.7677], ["O", 0.5733, 0.5693, 0.5066], ["O", 0.0222, 0.9717, 0.5773], ["O", 0.8327, 0.1035, 0.8316], ["O", 0.1868, 0.8277, 0.933], ["B", 0.898, 0.3797, 0.5051], ["O", 0.9304, 0.5601, 0.7655], ["N", 0.3477, 0.6362, 0.5322], ["O", 0.122, 0.6781, 0.6992], ["O", 0.1368, 0.5657, 0.5062], ["O", 0.8054, 0.3062, 0.5078], ["Si", 0.8694, 0.9033, 0.9226], ["N", 0.4041, 0.8826, 0.4696], ["O", 0.9533, 0.913, 0.6481], ["O", 0.3378, 0.622, 0.6838], ["B", 0.2227, 0.1957, 0.9447], ["O", 0.8755, 0.3262, 0.8899], ["O", 0.9605, 0.6528, 0.8324], ["Si", 0.2187, 0.4993, 0.7993], ["Si", 0.7675, 0.1138, 0.9407], ["O", 0.4211, 0.3852, 0.474], ["Si", 0.7102, 0.6953, 0.753], ["Si", 0.0568, 0.5956, 0.8582], ["Si", 0.4482, 0.9346, 0.6827], ["Si", 0.5359, 0.7605, 0.8441], ["O", 0.3653, 0.0507, 0.8666], ["O", 0.0806, 0.3495, 0.5953], ["N", 0.3192, 0.3104, 0.6082], ["Si", 0.3399, 0.295, 0.6577], ["N", 0.7556, 0.7536, 0.5015], ["N", 0.6311, 0.6635, 0.9612], ["O", 0.0358, 0.0146, 0.4999], ["O", 0.2532, 0.1992, 0.8327], ["Si", 0.8788, 0.4408, 0.7747], ["N", 0.8536, 0.9136, 0.5305], ["N", 0.5655, 0.4327, 0.7967], ["N", 0.9082, 0.121, 0.6253], ["Si", 0.3115, 0.8154, 0.9483], ["O", 0.1696, 0.9587, 0.7768], ["O", 0.421, 0.0494, 0.7041], ["Si", 0.0819, 0.7487, 0.9322], ["O", 0.4965, 0.638, 0.832], ["O", 0.3767, 0.889, 0.9178], ["O", 0.8222, 0.454, 0.9487], ["O", 0.4358, 0.8487, 0.8487], ["N", 0.5902, 0.2709, 0.5072], ["O", 0.1806, 0.5636, 0.6395], ["O", 0.9957, 0.3144, 0.953], ["Si", 0.9582, 0.0057, 0.5371], ["N", 0.7095, 0.6174, 0.7113], ["O", 0.7713, 0.8127, 0.9217], ["O", 0.0541, 0.2298, 0.6731], ["O", 0.1662, 0.5769, 0.8325], ["Si", 0.7549, 0.1238, 0.7938], ["O", 0.0162, 0.6997, 0.6321], ["O", 0.9552, 0.9317, 0.7813], ["Si", 0.4706, 0.5091, 0.8238], ["Si", 0.4645, 0.3204, 0.5141], ["O", 0.2864, 0.717, 0.749], ["O", 0.8209, 0.6325, 0.6518], ["O", 0.8439, 0.8975, 0.7166], ["O", 0.0926, 0.6789, 0.4482], ["O", 0.245, 0.4939, 0.9294], ["O", 0.5978, 0.752, 0.8858], ["O", 0.6043, 0.8269, 0.8108], ["O", 0.5452, 0.997, 0.8981], ["O", 0.2165, 0.7824, 0.6397], ["O", 0.1765, 0.1449, 0.9767], ["O", 0.5801, 0.9218, 0.6799], ["O", 0.9786, 0.7303, 0.5125], ["O", 0.797, 0.2372, 0.9537], ["O", 0.6505, 0.9655, 0.4884], ["Si", 0.1318, 0.6833, 0.6524], ["B", 0.6443, 0.8399, 0.6963], ["Si", 0.5813, 0.5549, 0.7027], ["O", 0.8408, 0.2478, 0.6933], ["N", 0.5285, 0.758, 0.5148], ["Si", 0.2264, 0.5582, 0.5418], ["Si", 0.3732, 0.4207, 0.5849], ["O", 0.9125, 0.1304, 0.5473], ["O", 0.5671, 0.5983, 0.6565], ["O", 0.2666, 0.1899, 0.6654], ["O", 0.4692, 0.404, 0.5523], ["Si", 0.1977, 0.0838, 0.7624], ["N", 0.5576, 0.4249, 0.7093], ["Si", 0.2635, 0.7489, 0.5463], ["O", 0.2114, 0.2121, 0.4828], ["O", 0.6484, 0.2031, 0.803], ["O", 0.957, 0.4163, 0.5351], ["Si", 0.9623, 0.3677, 0.8586]]}, "structure_after_r2scan": {"lattice_angstrom": [[12.219, 0.0, 0.0], [0.0, 12.219, 0.0], [0.0, 0.0, 34.42]], "sites_fractional": [["In", 0.9759, 0.9656, 0.4481], ["In", 0.2948, 0.268, 0.4411], ["In", 0.0267, 0.5029, 0.4403], ["In", 0.2579, 0.779, 0.4422], ["In", 0.5249, 0.9691, 0.4468], ["In", 0.7856, 0.2856, 0.4384], ["In", 0.5046, 0.5039, 0.4455], ["In", 0.7653, 0.7481, 0.4271], ["As", 0.1446, 0.3706, 0.3993], ["As", 0.4026, 0.1172, 0.4042], ["As", 0.1255, 0.8919, 0.3992], ["As", 0.368, 0.6242, 0.4034], ["As", 0.6279, 0.3809, 0.4009], ["As", 0.8874, 0.1278, 0.4032], ["As", 0.6245, 0.8705, 0.3897], ["As", 0.8899, 0.6092, 0.3944], ["In", 0.0038, 0.2519, 0.3555], ["In", 0.2601, 0.0107, 0.3562], ["In", 0.0082, 0.7551, 0.3551], ["In", 0.2526, 0.5048, 0.3542], ["In", 0.5044, 0.2488, 0.3553], ["In", 0.7558, 0.009, 0.3558], ["In", 0.4909, 0.7423, 0.3544], ["In", 0.7493, 0.5, 0.353], ["As", 0.125, 0.125, 0.3106], ["As", 0.375, 0.375, 0.3106], ["As", 0.125, 0.625, 0.3106], ["As", 0.375, 0.875, 0.3106], ["As", 0.625, 0.125, 0.3106], ["As", 0.875, 0.375, 0.3106], ["As", 0.625, 0.625, 0.3106], ["As", 0.875, 0.875, 0.3106], ["In", 0.0, 0.0, 0.2662], ["In", 0.25, 0.25, 0.2662], ["In", 0.0, 0.5, 0.2662], ["In", 0.25, 0.75, 0.2662], ["In", 0.5, 0.0, 0.2662], ["In", 0.75, 0.25, 0.2662], ["In", 0.5, 0.5, 0.2662], ["In", 0.75, 0.75, 0.2662], ["As", 0.125, 0.375, 0.2219], ["As", 0.375, 0.125, 0.2219], ["As", 0.125, 0.875, 0.2219], ["As", 0.375, 0.625, 0.2219], ["As", 0.625, 0.375, 0.2219], ["As", 0.875, 0.125, 0.2219], ["As", 0.625, 0.875, 0.2219], ["As", 0.875, 0.625, 0.2219], ["In", 0.0, 0.25, 0.1775], ["In", 0.25, 0.0, 0.1775], ["In", 0.0, 0.75, 0.1775], ["In", 0.25, 0.5, 0.1775], ["In", 0.5, 0.25, 0.1775], ["In", 0.75, 0.0, 0.1775], ["In", 0.5, 0.75, 0.1775], ["In", 0.75, 0.5, 0.1775], ["As", 0.125, 0.125, 0.1331], ["As", 0.375, 0.375, 0.1331], ["As", 0.125, 0.625, 0.1331], ["As", 0.375, 0.875, 0.1331], ["As", 0.625, 0.125, 0.1331], ["As", 0.875, 0.375, 0.1331], ["As", 0.625, 0.625, 0.1331], ["As", 0.875, 0.875, 0.1331], ["In", 0.9941, 0.0048, 0.0903], ["In", 0.2426, 0.2636, 0.0885], ["In", 0.9987, 0.4974, 0.087], ["In", 0.2483, 0.7516, 0.088], ["In", 0.5038, 0.9961, 0.0905], ["In", 0.7465, 0.2568, 0.0859], ["In", 0.4997, 0.4909, 0.086], ["In", 0.7488, 0.7486, 0.0899], ["As", 0.1321, 0.3904, 0.0397], ["As", 0.3753, 0.1282, 0.0506], ["As", 0.1232, 0.8877, 0.0457], ["As", 0.3532, 0.6046, 0.0458], ["As", 0.6152, 0.3674, 0.0348], ["As", 0.8724, 0.1245, 0.0446], ["As", 0.607, 0.8539, 0.0467], ["As", 0.8483, 0.6082, 0.0431], ["In", 0.0248, 0.2341, 0.0042], ["In", 0.2736, 0.0027, 0.0013], ["In", 0.9956, 0.7388, 0.0184], ["In", 0.2204, 0.5425, 0.983], ["In", 0.521, 0.1814, 0.9973], ["In", 0.7423, 0.977, 0.0099], ["In", 0.476, 0.7152, 0.9987], ["In", 0.7015, 0.523, 0.9863], ["O", 0.0311, 0.2431, 0.8552], ["O", 0.2868, 0.8189, 0.5781], ["O", 0.2525, 0.3407, 0.8812], ["O", 0.4053, 0.7116, 0.6279], ["O", 0.1482, 0.0617, 0.72], ["Si", 0.9819, 0.9812, 0.6239], ["O", 0.9221, 0.0401, 0.7007], ["O", 0.1506, 0.3448, 0.8036], ["N", 0.8236, 0.9853, 0.9557], ["O", 0.8967, 0.3715, 0.8192], ["Si", 0.8119, 0.864, 0.7665], ["N", 0.8049, 0.7232, 0.7758], ["N", 0.0448, 0.7129, 0.7734], ["B", 0.2403, 0.2011, 0.5163], ["B", 0.4894, 0.2889, 0.7118], ["Si", 0.8433, 0.158, 0.5863], ["Si", 0.5906, 0.8833, 0.7768], ["O", 0.9216, 0.4899, 0.6067], ["Si", 0.6212, 0.6746, 0.4942], ["Si", 0.6257, 0.7497, 0.9316], ["O", 0.419, 0.0358, 0.9661], ["O", 0.1772, 0.1936, 0.5495], ["B", 0.6364, 0.4618, 0.7868], ["B", 0.2242, 0.3661, 0.919], ["O", 0.0604, 0.6577, 0.8948], ["Si", 0.6861, 0.2335, 0.5314], ["Si", 0.8491, 0.7468, 0.5381], ["O", 0.2057, 0.2832, 0.9466], ["Si", 0.9073, 0.1461, 0.6731], ["Si", 0.184, 0.2936, 0.5801], ["Si", 0.5255, 0.9815, 0.9454], ["N", 0.3682, 0.494, 0.6198], ["Si", 0.3623, 0.6676, 0.7208], ["O", 0.3549, 0.2111, 0.5194], ["O", 0.088, 0.1395, 0.7872], ["O", 0.9974, 0.4546, 0.8789], ["B", 0.8028, 0.0341, 0.8681], ["O", 0.7136, 0.1623, 0.5688], ["Si", 0.1388, 0.638, 0.7467], ["O", 0.3818, 0.7933, 0.7078], ["O", 0.3534, 0.9078, 0.6458], ["O", 0.1493, 0.5126, 0.7614], ["O", 0.3274, 0.473, 0.8073], ["N", 0.6169, 0.787, 0.7407], ["Si", 0.4691, 0.6186, 0.5391], ["O", 0.7923, 0.1591, 0.7599], ["B", 0.7217, 0.6472, 0.6779], ["B", 0.3192, 0.1626, 0.8104], ["O", 0.6791, 0.7514, 0.6726], ["O", 0.8564, 0.9396, 0.8806], ["N", 0.8358, 0.6794, 0.5775], ["N", 0.8229, 0.8954, 0.451], ["Si", 0.948, 0.3793, 0.5856], ["Si", 0.044, 0.8519, 0.7644], ["O", 0.2281, 0.1005, 0.9197], ["O", 0.0951, 0.0183, 0.6452], ["N", 0.3065, 0.0952, 0.7764], ["Si", 0.9219, 0.6503, 0.7882], ["Si", 0.1197, 0.2264, 0.821], ["Si", 0.4263, 0.0769, 0.7491], ["Si", 0.3719, 0.2924, 0.8663], ["O", 0.3223, 0.8398, 0.9923], ["Si", 0.9257, 0.9088, 0.6959], ["N", 0.7109, 0.9554, 0.7816], ["Si", 0.8488, 0.3215, 0.9389], ["O", 0.6147, 0.6518, 0.448], ["N", 0.2355, 0.4103, 0.5569], ["B", 0.4486, 0.8093, 0.4957], ["N", 0.6232, 0.0712, 0.9649], ["O", 0.8924, 0.3218, 0.7444], ["O", 0.18, 0.7639, 0.5094], ["O", 0.2659, 0.3769, 0.6781], ["Si", 0.1279, 0.1108, 0.6776], ["O", 0.4451, 0.4044, 0.8683], ["O", 0.0344, 0.8638, 0.7172], ["B", 0.8304, 0.2334, 0.7339], ["O", 0.4722, 0.602, 0.7315], ["O", 0.9539, 0.8083, 0.9378], ["O", 0.9038, 0.3916, 0.4693], ["Si", 0.8815, 0.6182, 0.6164], ["N", 0.4878, 0.2082, 0.7461], ["O", 0.6401, 0.5752, 0.7867], ["O", 0.07, 0.6495, 0.9726], ["Si", 0.5241, 0.2581, 0.7925], ["O", 0.523, 0.6001, 0.5809], ["Si", 0.4646, 0.5943, 0.6237], ["O", 0.3904, 0.191, 0.8972], ["O", 0.8556, 0.2881, 0.594], ["Si", 0.2739, 0.4952, 0.6579], ["O", 0.4366, 0.2479, 0.6772], ["B", 0.3155, 0.1057, 0.8948], ["O", 0.7264, 0.4032, 0.7768], ["Si", 0.4055, 0.9138, 0.8819], ["N", 0.4071, 0.2339, 0.8212], ["O", 0.5611, 0.8533, 0.9557], ["Si", 0.0791, 0.6779, 0.4963], ["Si", 0.3062, 0.7985, 0.6257], ["O", 0.1581, 0.6371, 0.5687], ["Si", 0.7547, 0.8865, 0.4941], ["O", 0.3268, 0.6609, 0.9559], ["O", 0.7362, 0.0899, 0.8937], ["O", 0.4963, 0.977, 0.7714], ["O", 0.5593, 0.5543, 0.509], ["O", 0.0092, 0.9444, 0.5801], ["O", 0.8123, 0.0773, 0.8319], ["O", 0.1646, 0.8087, 0.9372], ["B", 0.8854, 0.3602, 0.5071], ["O", 0.9073, 0.5303, 0.7676], ["N", 0.3301, 0.6155, 0.5343], ["O", 0.0995, 0.645, 0.7021], ["O", 0.1207, 0.5477, 0.5055], ["O", 0.7932, 0.2867, 0.5092], ["Si", 0.8468, 0.8818, 0.9239], ["N", 0.3919, 0.867, 0.4706], ["O", 0.9284, 0.884, 0.6498], ["O", 0.3139, 0.591, 0.6863], ["B", 0.1956, 0.1729, 0.9475], ["O", 0.8524, 0.3045, 0.8918], ["O", 0.9372, 0.6249, 0.8346], ["Si", 0.1958, 0.4688, 0.8027], ["Si", 0.7456, 0.0951, 0.9403], ["O", 0.4105, 0.3735, 0.475], ["Si", 0.6867, 0.6642, 0.7549], ["Si", 0.0344, 0.5707, 0.8606], ["Si", 0.4224, 0.9047, 0.6867], ["Si", 0.5122, 0.7315, 0.8465], ["O", 0.3297, 0.016, 0.8711], ["O", 0.0644, 0.3223, 0.5968], ["N", 0.3011, 0.285, 0.6086], ["Si", 0.3181, 0.2661, 0.6584], ["N", 0.7402, 0.7378, 0.5026], ["N", 0.6065, 0.6495, 0.965], ["O", 0.0301, 0.9866, 0.5033], ["O", 0.2323, 0.171, 0.8373], ["Si", 0.8576, 0.4103, 0.7768], ["N", 0.8417, 0.8922, 0.5335], ["N", 0.5424, 0.4019, 0.8005], ["N", 0.8879, 0.0924, 0.6265], ["Si", 0.2899, 0.786, 0.9504], ["O", 0.1457, 0.9279, 0.7786], ["O", 0.3934, 0.0185, 0.7083], ["Si", 0.0601, 0.7282, 0.9335], ["O", 0.4753, 0.6063, 0.837], ["O", 0.3617, 0.8494, 0.9193], ["O", 0.7886, 0.434, 0.9488], ["O", 0.4113, 0.8199, 0.8494], ["N", 0.5758, 0.2518, 0.5081], ["O", 0.1573, 0.5353, 0.6411], ["O", 0.97, 0.3093, 0.9563], ["Si", 0.9489, 0.9813, 0.5398], ["N", 0.6863, 0.587, 0.713], ["O", 0.7505, 0.7897, 0.9243], ["O", 0.0291, 0.2013, 0.6755], ["O", 0.144, 0.5478, 0.8359], ["Si", 0.7306, 0.0938, 0.7946], ["O", 0.9914, 0.6714, 0.6362], ["O", 0.9316, 0.9009, 0.7833], ["Si", 0.448, 0.4772, 0.8278], ["Si", 0.4507, 0.3031, 0.5145], ["O", 0.2641, 0.683, 0.7522], ["O", 0.7937, 0.6048, 0.6521], ["O", 0.8197, 0.8671, 0.7188], ["O", 0.0908, 0.6711, 0.4495], ["O", 0.2165, 0.4697, 0.9308], ["O", 0.5732, 0.7306, 0.8887], ["O", 0.5821, 0.7959, 0.8134], ["O", 0.5185, 0.9727, 0.898], ["O", 0.1925, 0.753, 0.6431], ["O", 0.1535, 0.1262, 0.9811], ["O", 0.5541, 0.8931, 0.6836], ["O", 0.962, 0.7099, 0.5117], ["O", 0.7777, 0.216, 0.9553], ["O", 0.6378, 0.9505, 0.4922], ["Si", 0.108, 0.6533, 0.6554], ["B", 0.6183, 0.8098, 0.6989], ["Si", 0.5585, 0.5224, 0.7049], ["O", 0.8152, 0.2186, 0.694], ["N", 0.5108, 0.7423, 0.5177], ["Si", 0.209, 0.5348, 0.542], ["Si", 0.3544, 0.3965, 0.5857], ["O", 0.9045, 0.1069, 0.5486], ["O", 0.5441, 0.5652, 0.6586], ["O", 0.2413, 0.1628, 0.6652], ["O", 0.4519, 0.3834, 0.5535], ["Si", 0.173, 0.0544, 0.7657], ["N", 0.5359, 0.3924, 0.7129], ["Si", 0.2444, 0.7253, 0.5499], ["O", 0.1921, 0.2052, 0.4814], ["O", 0.6245, 0.1716, 0.8057], ["O", 0.9441, 0.3941, 0.5375], ["Si", 0.9438, 0.3432, 0.8614]]}, "definitions": "The barrier for holes is the channel's valence edge less the insulator's, and that for electrons is the insulator's conduction edge less the channel's. By our own rule, the glass's valence edge passes over one filled level for every 20 anions, which in oxides usually puts it 0.2 to 0.7 eV under the highest, and with nitrogen can put it further. Its conduction edge passes over up to as many empty levels that are spread over fewer than ten atoms.", "notes_on_the_results": {"why_null": "Most of this design's stacks have no gap, so charge can cross their interfaces and pin the line-up. The mean barriers are left null, as are those of each stack with no gap."}, "run_times": ["r²SCAN and HSE06 on the channel's crystal in our DFT code (8 atoms): 52 s on 16 vCPUs (AMD EPYC).", "melt, quench and vibrations of the glass with PET-MAD, 6 runs (123 atoms): 1,423 to 1,888 s each on 4 vCPUs (AMD EPYC, Intel Xeon).", "r²SCAN relaxation of the glass in our DFT code, 6 runs (123 atoms): 105 to 310 s each on 16 vCPUs (AMD EPYC, Intel Xeon).", "levels of the glass in our DFT code, once with HSE06 and twice with dielectric-dependent PBE0, 6 runs (123 atoms): 286 to 684 s each on 16 vCPUs (AMD EPYC, Intel Xeon).", "melt and quench of the insulator on the channel with PET-MAD, 10 runs (279 atoms): 1,120 to 1,779 s each on 16 vCPUs (AMD EPYC).", "r²SCAN relaxation of the stack in our DFT code, 10 runs (279 atoms): 307 to 1,328 s each on 16 vCPUs (AMD EPYC, Intel Xeon)."]}